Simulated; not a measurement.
{"material": "amorphous SiO₂/largely crystalline HfO₂ with an oxide layer of 50% Ag and 50% Sn", "family": "dipole layers between amorphous silica and largely crystalline hafnia", "design": {"dopant": "Ag", "codopant": "Sn", "share": 50}, "added_cations_1e14_per_cm2": {"Ag": 3.63, "Sn": 3.63}, "method": "Learned potentials made this structure. NEP89 quenched the two films, and PET-MAD relaxed them, and then, with every mass set to 25 u, melted the middle of the stack at 5000 K, held it at 3200 K for 4.5 ps, cooled it to 1400 K in 9 ps and then to 100 K, and relaxed it. r²SCAN at 500 eV (PAW, Γ point, dipole correction) then relaxed it for up to 12 steps, towards 0.12 eV/Å. Atoms tagged 0 stayed where the potentials put them, and those tagged 2 moved as one body. The undoped stacks' and crystalline oxides' values were calculated beforehand in the DFT code, with the same PAW files. A threshold shift is the vacuum step of a blank, which is the same stack with a layer of HfO₂, less this stack's.", "check_against_measurements": "This method missed its check: for six elements, differences between mean shifts were 0.32 V off, where 0.25 was allowed and predicting no change gives 0.44. That supports a large change's direction, and not its size. The other quantities are unchecked. No measured shift was compared for Ag. No measured shift was compared for Sn.", "limits": "There is no silicon channel, gate metal or fixed charge, and the layer was put at the interface by hand. The potentials have no explicit long-range electrostatics. PET-MAD's energies favour large dipoles more than r²SCAN's do, so it probably exaggerates differences between layers. The slab's free faces can set its gap. The melt's height is fixed by an assumed volume for each oxide, which the added thickness mostly repeats.", "note": "This is one small glass. Its step scatters from glass to glass by 0.6 to 1.2 V, depending on the layer, so only the mean of many is a prediction. A state's shares are as the DFT code divides it among the atoms, and another division would give other shares.", "zero_of_the_shifts": "The blank only adds HfO₂ to HfO₂, which should shift nothing, yet its vacuum step lies 0.26 ± 0.05 V from that of the stack with no layer, for an unknown cause. So the zero of these shifts is unsure by about that much, and those from the blank were mostly more negative than the measured ones.", "threshold_shift_of_all_cells_V": {"mean": -0.548, "standard_error": 0.089, "cells": 108, "mean_from_the_stack_with_no_layer": -0.274}, "left_out_of_the_mean_because": "the gap was under 0.2 eV", "r2SCAN": {"vacuum_step_hafnia_less_silica_eV": -0.498, "slab_gap_eV": 0.055, "highest_filled_state_shares": {"O": 0.5, "Si": 0.03, "Hf": 0.01, "Ag": 0.04, "Sn": 0.43}, "lowest_empty_state_shares": {"O": 0.58, "Si": 0.0, "Hf": 0.04, "Ag": 0.34, "Sn": 0.04}, "threshold_shift_V": -1.179, "largest_force_left_eV_per_angstrom": 0.115, "dopants": {"Ag": {"effective_coordination_number": 3.35, "oxygen_bond_angstrom": 2.296, "share_of_its_oxygens_on_Si": 0.43, "share_of_its_oxygens_on_Hf": 0.71}, "Sn": {"effective_coordination_number": 4.49, "oxygen_bond_angstrom": 2.032, "share_of_its_oxygens_on_Si": 0.47, "share_of_its_oxygens_on_Hf": 0.71}}, "Si_O_Si_bridges": 42, "oxygens_on_one_Si": 12, "O_O_bonds": 0}, "structure_from_the_learned_potentials": {"cell_angstrom": [10.5, 10.5, 29.0], "elements": "O O O O Si O O Si Si Si O O Si O O O O Si Si O O O O O Si Si O Si O O O O O Si Si Si O Si Si Si Si O O O O O O Si O O O O O O O O O O Si Si Si O O Si O O Si O O O Si O O O Hf O O Hf O O O Hf O O Hf O Hf Hf O O O O Hf Hf Hf O O O Hf Hf O O O O O O O Hf Hf Hf Hf O O Hf Hf O O O O Hf O O Hf Hf O Hf O Hf O O O Hf O O O O O O Hf O O O O O Ag O O O Sn Ag Sn O Sn Sn Ag Ag O O O O O O", "tags": "010010111110011101101110100110101000000001110010011010100001000001101110212112121222212221121112211222222211111112221111121121121212121222221211111111111111111111", "positions_angstrom": [[6.782, 2.084, 7.564], [9.132, 9.929, 16.439], [2.41, 1.189, 8.362], [6.141, 0.869, 5.325], [6.702, 0.262, 13.476], [6.708, 7.78, 6.593], [6.831, 6.762, 10.045], [1.042, 2.766, 11.48], [0.135, 5.414, 9.851], [9.008, 9.894, 11.617], [2.697, 5.501, 12.002], [4.824, 8.987, 5.446], [7.979, 6.825, 7.011], [3.925, 6.507, 17.377], [4.456, 6.326, 9.853], [7.948, 0.315, 12.407], [10.348, 5.186, 8.246], [2.323, 0.509, 9.823], [8.34, 7.23, 9.909], [9.706, 1.882, 7.967], [1.25, 1.394, 10.633], [5.424, 4.26, 15.441], [9.085, 5.815, 10.301], [5.014, 4.557, 7.762], [5.119, 10.399, 10.913], [10.426, 5.354, 6.631], [1.465, 5.712, 6.179], [10.213, 2.783, 14.252], [2.025, 9.439, 9.46], [2.702, 5.34, 8.457], [0.548, 3.966, 10.496], [10.083, 3.88, 6.074], [10.422, 2.623, 12.638], [9.359, 0.531, 8.801], [7.016, 2.098, 5.952], [4.957, 0.007, 6.053], [5.346, 5.989, 5.503], [6.513, 0.741, 8.421], [1.21, 9.049, 8.085], [5.143, 7.518, 6.113], [9.977, 2.309, 6.42], [5.232, 8.83, 10.505], [1.274, 7.604, 14.022], [10.395, 4.342, 14.846], [9.336, 6.486, 6.136], [7.905, 10.429, 8.44], [3.636, 0.479, 10.709], [2.366, 6.455, 7.33], [0.948, 1.643, 6.086], [5.396, 0.162, 12.471], [6.05, 0.856, 9.959], [7.331, 5.355, 7.2], [8.56, 8.556, 10.792], [8.602, 1.874, 5.612], [4.005, 3.804, 10.239], [1.222, 7.476, 7.875], [6.362, 3.542, 5.551], [3.753, 7.246, 6.976], [2.174, 0.802, 6.766], [5.474, 7.224, 10.76], [5.979, 4.816, 6.481], [10.334, 9.829, 8.36], [5.356, 10.391, 7.65], [4.13, 4.898, 9.078], [1.809, 9.721, 6.737], [5.508, 6.895, 12.302], [3.549, 4.192, 11.809], [3.577, 0.885, 5.945], [9.429, 0.478, 10.44], [4.826, 4.138, 12.769], [10.189, 7.817, 13.668], [8.545, 7.534, 8.331], [7.58, 5.636, 21.849], [7.655, 7.549, 17.636], [2.328, 6.755, 22.146], [0.265, 9.521, 18.843], [10.02, 9.209, 12.757], [9.33, 1.504, 22.147], [2.282, 1.874, 20.02], [7.578, 8.162, 21.657], [2.838, 2.986, 17.506], [4.078, 4.172, 23.246], [4.07, 2.915, 21.662], [5.828, 8.128, 23.608], [2.328, 1.506, 22.147], [9.519, 6.491, 13.009], [5.83, 6.754, 22.14], [4.077, 9.421, 23.243], [2.331, 5.321, 23.675], [2.816, 9.02, 16.183], [0.948, 2.1, 15.09], [0.575, 8.162, 21.659], [7.159, 2.964, 15.754], [7.684, 8.633, 15.902], [4.172, 6.602, 19.356], [5.831, 5.32, 23.669], [0.576, 2.912, 21.664], [4.222, 0.674, 18.217], [4.047, 2.509, 19.303], [5.829, 1.504, 22.145], [9.329, 2.876, 23.617], [2.326, 8.128, 23.615], [5.828, 0.068, 23.672], [2.329, 0.07, 23.673], [4.078, 0.389, 21.853], [7.578, 2.912, 21.661], [8.2, 4.574, 16.372], [0.549, 7.645, 19.143], [4.146, 4.469, 16.94], [0.509, 2.717, 19.555], [6.355, 0.967, 18.216], [5.761, 1.689, 20.012], [2.377, 4.912, 15.946], [0.578, 9.417, 23.244], [7.579, 9.416, 23.242], [9.329, 0.067, 23.674], [8.78, 2.281, 14.701], [7.932, 1.757, 17.314], [6.047, 6.595, 20.083], [1.083, 3.514, 16.625], [9.459, 1.599, 19.961], [7.579, 0.387, 21.855], [2.384, 7.014, 15.718], [7.302, 8.09, 19.445], [9.328, 8.125, 23.612], [9.458, 0.37, 18.15], [2.294, 6.937, 19.983], [7.58, 4.17, 23.242], [4.244, 4.55, 19.07], [9.327, 5.319, 23.671], [5.557, 2.797, 17.478], [0.579, 4.169, 23.248], [1.029, 7.099, 17.342], [5.827, 2.88, 23.613], [9.205, 7.078, 19.879], [0.579, 0.386, 21.854], [0.58, 5.634, 21.855], [2.327, 2.879, 23.619], [9.33, 6.753, 22.142], [4.07, 8.164, 21.659], [0.399, 1.77, 17.742], [4.077, 5.638, 21.854], [6.991, 6.809, 14.99], [6.119, 9.906, 16.782], [0.938, 10.378, 15.895], [5.044, 8.454, 18.896], [3.987, 6.669, 14.661], [7.686, 10.067, 19.051], [8.697, 5.664, 14.733], [4.204, 2.162, 13.915], [4.288, 9.406, 17.351], [0.943, 6.684, 10.354], [5.581, 5.71, 13.945], [2.322, 7.431, 11.708], [8.026, 4.485, 11.739], [8.812, 5.484, 18.251], [7.352, 4.485, 13.764], [9.44, 7.697, 15.141], [2.5, 2.977, 12.191], [6.318, 1.51, 14.445], [6.928, 9.407, 14.255], [0.352, 4.303, 18.377]]}, "structure_after_r2SCAN": {"cell_angstrom": [10.5, 10.5, 29.0], "elements": "O O O O Si O O Si Si Si O O Si O O O O Si Si O O O O O Si Si O Si O O O O O Si Si Si O Si Si Si Si O O O O O O Si O O O O O O O O O O Si Si Si O O Si O O Si O O O Si O O O Hf O O Hf O O O Hf O O Hf O Hf Hf O O O O Hf Hf Hf O O O Hf Hf O O O O O O O Hf Hf Hf Hf O O Hf Hf O O O O Hf O O Hf Hf O Hf O Hf O O O Hf O O O O O O Hf O O O O O Ag O O O Sn Ag Sn O Sn Sn Ag Ag O O O O O O", "tags": "010010111110011101101110100110101000000001110010011010100001000001101110212112121222212221121112211222222211111112221111121121121212121222221211111111111111111111", "positions_angstrom": [[6.782, 2.084, 7.564], [9.037, 9.826, 16.302], [2.41, 1.189, 8.362], [6.141, 0.869, 5.325], [6.685, 0.22, 13.43], [6.708, 7.78, 6.593], [6.819, 6.751, 10.033], [1.007, 2.744, 11.426], [0.115, 5.414, 9.842], [8.981, 9.898, 11.59], [2.686, 5.477, 12.019], [4.824, 8.987, 5.446], [7.979, 6.825, 7.011], [3.835, 6.417, 17.287], [4.446, 6.319, 9.855], [7.935, 0.339, 12.387], [10.348, 5.186, 8.246], [2.321, 0.496, 9.809], [8.326, 7.225, 9.899], [9.706, 1.882, 7.967], [1.232, 1.369, 10.608], [5.39, 4.246, 15.397], [9.064, 5.803, 10.284], [5.014, 4.557, 7.762], [5.108, 10.391, 10.884], [10.426, 5.354, 6.631], [1.465, 5.712, 6.179], [10.146, 2.746, 14.132], [2.028, 9.427, 9.46], [2.702, 5.34, 8.457], [0.554, 3.965, 10.462], [10.083, 3.88, 6.074], [10.334, 2.579, 12.53], [9.359, 0.531, 8.801], [7.016, 2.098, 5.952], [4.957, 0.007, 6.053], [5.346, 5.989, 5.503], [6.513, 0.741, 8.421], [1.21, 9.049, 8.085], [5.143, 7.518, 6.113], [9.977, 2.309, 6.42], [5.227, 8.825, 10.478], [1.218, 7.5, 13.858], [10.326, 4.316, 14.693], [9.336, 6.486, 6.136], [7.905, 10.429, 8.44], [3.63, 0.482, 10.702], [2.366, 6.455, 7.33], [0.948, 1.643, 6.086], [5.376, 0.129, 12.451], [6.05, 0.86, 9.962], [7.331, 5.355, 7.2], [8.519, 8.56, 10.779], [8.602, 1.874, 5.612], [3.973, 3.788, 10.221], [1.222, 7.476, 7.875], [6.362, 3.542, 5.551], [3.753, 7.246, 6.976], [2.174, 0.802, 6.766], [5.468, 7.223, 10.742], [5.979, 4.816, 6.481], [10.334, 9.829, 8.36], [5.356, 10.391, 7.65], [4.13, 4.898, 9.078], [1.809, 9.721, 6.737], [5.5, 6.877, 12.285], [3.515, 4.157, 11.783], [3.577, 0.885, 5.945], [9.422, 0.482, 10.437], [4.807, 4.078, 12.726], [10.127, 7.77, 13.561], [8.545, 7.534, 8.331], [7.489, 5.447, 21.686], [7.647, 7.259, 17.569], [2.237, 6.566, 21.982], [0.147, 9.441, 18.723], [9.988, 9.203, 12.729], [9.239, 1.315, 21.984], [2.148, 1.745, 19.858], [7.486, 7.973, 21.494], [2.656, 2.962, 17.484], [3.987, 3.983, 23.082], [3.979, 2.726, 21.499], [5.737, 7.939, 23.445], [2.236, 1.318, 21.984], [9.417, 6.484, 12.869], [5.739, 6.565, 21.977], [3.986, 9.232, 23.08], [2.24, 5.132, 23.512], [2.717, 8.904, 16.075], [0.901, 2.073, 14.949], [0.484, 7.973, 21.496], [7.075, 2.899, 15.659], [7.599, 8.533, 15.798], [4.097, 6.458, 19.27], [5.74, 5.131, 23.506], [0.485, 2.724, 21.501], [4.096, 0.559, 18.014], [3.928, 2.38, 19.207], [5.738, 1.315, 21.982], [9.238, 2.688, 23.454], [2.235, 7.94, 23.452], [5.737, -0.121, 23.509], [2.238, -0.119, 23.51], [3.987, 0.2, 21.69], [7.487, 2.723, 21.498], [8.225, 4.598, 16.325], [0.514, 7.592, 19.06], [4.042, 4.373, 16.86], [0.382, 2.63, 19.417], [6.223, 0.851, 18.044], [5.654, 1.509, 19.836], [2.293, 4.819, 15.834], [0.487, 9.228, 23.081], [7.488, 9.228, 23.079], [9.238, -0.122, 23.51], [8.743, 2.254, 14.672], [7.815, 1.686, 17.196], [5.996, 6.432, 19.917], [0.963, 3.431, 16.488], [9.388, 1.468, 19.804], [7.488, 0.198, 21.692], [2.3, 6.909, 15.611], [7.152, 8.007, 19.356], [9.236, 7.936, 23.448], [9.359, 0.288, 18.007], [2.21, 6.768, 19.84], [7.489, 3.981, 23.079], [4.176, 4.43, 18.96], [9.236, 5.13, 23.508], [5.42, 2.679, 17.324], [0.488, 3.98, 23.085], [0.948, 6.997, 17.261], [5.736, 2.691, 23.45], [9.152, 6.866, 19.64], [0.488, 0.197, 21.691], [0.489, 5.445, 21.692], [2.236, 2.69, 23.456], [9.239, 6.564, 21.979], [3.979, 7.975, 21.496], [0.272, 1.718, 17.588], [3.986, 5.449, 21.691], [6.965, 6.736, 14.888], [6.019, 9.683, 16.657], [0.785, 10.215, 15.671], [5.002, 8.34, 18.802], [3.922, 6.615, 14.586], [7.579, 9.93, 18.856], [8.672, 5.624, 14.573], [4.119, 2.068, 13.848], [4.177, 9.252, 17.262], [0.914, 6.687, 10.37], [5.515, 5.657, 13.884], [2.303, 7.39, 11.706], [7.909, 4.453, 11.644], [8.854, 5.612, 17.949], [7.317, 4.385, 13.735], [9.42, 7.609, 15.056], [2.447, 2.962, 12.176], [6.268, 1.436, 14.437], [6.949, 9.334, 14.15], [-0.023, 4.253, 18.215]]}, "run_times": ["melt and quench of 2 cells with the learned potential PET-MAD, 64 runs (162 atoms): 2,588 to 4,811 s each on 4 vCPUs (AMD EPYC, Intel Xeon).", "r²SCAN relaxation, 127 runs (162 atoms): 123 to 1,212 s each on 16 vCPUs (AMD EPYC, Intel Xeon).", "HSE06 single point, 3 runs (162 atoms): 427 to 565 s each on 16 vCPUs (AMD EPYC)."]}